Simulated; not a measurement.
{"formula": "TiS", "space_group": "P6_3/mmc", "property": "band gap", "method": {"name": "HSE06, without phonons or spin–orbit coupling", "program": "dft", "known_error": "In our tests HSE06 closed several narrow gaps, of up to 0.3 eV, and an optical one of 0.75 eV. A zero can also be false where the real crystal has a lower symmetry."}, "notes": ["The calculation keeps the crystal's symmetry, so it could miss a gap that needs orbitals or charges to order, or atoms to pair.", "The remaining notes are on the crystal's structure and ground state.", "A real form can lie above another if it is made at high pressure or temperature. DFT can also misrank two forms, as r²SCAN puts rutile above anatase, and hcp Co above bcc."], "values": {"band_gap_eV": 0.0}, "structure": {"cell": {"a": 3.266, "c": 6.418}, "sites": [["Ti", "2a", 0, 0, 0], ["S", "2c", "1/3", "2/3", 0.25]], "relaxed_in": "r²SCAN", "starting_structure": "a measured one from the Crystallography Open Database"}, "ground_state": {"method": "r²SCAN", "program": "dft", "energy_above_hull_meV_per_atom": 65, "band_gap_eV": 0.0, "magnetic_order": "none"}, "notes_on_the_results": {"notes": ["The remaining notes are on the crystal's structure and ground state.", "The crystal lies 65 meV per atom above another structure of this formula, one from the Materials Project in space group P-6m2."]}, "run_times": {"this_property": ["HSE06 single point with band energies (4 atoms, 320 k-points, bands at 8 k-points): 43 s on 16 vCPUs (AMD EPYC).", "HSE06 single point (4 atoms, 320 k-points): 13 s on 16 vCPUs (AMD EPYC).", "Together these used 15 vCPU-minutes."]}}